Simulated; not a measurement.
{"formula": "La4NS3", "space_group": "I4/mmm", "property": "relaxed structure and formation energy", "method": {"name": "r²SCAN", "program": "dft", "known_error": "On compounds other than oxides and halides in our tests, it missed measured formation enthalpies by 0.06 eV per atom and volumes by 1.6% on average. Its competing phases and elements may have used any of our builds. Put on one zero, their energies agreed within 0.13 meV per atom in nine of ten, but about one magnetic run in fifty ended in another state."}, "notes": ["A learned potential took the relaxation's first steps, and DFT finished it. No distortion of lower symmetry was looked for, except any that an order of spins or orbitals brings, so the crystal may be unstable against one.", "The hull is built from a list of measured and predicted phases of these elements, in the same method. Most of those were relaxed by a learned potential and then loosely by DFT, which in a few left the potential's cell as it was.", "The states at the Fermi level are averaged over about 0.1 eV.", "A label such as La1 counts that element's sites, in the structure's order.", "The formation energy is relative to double hcp La, N₂ molecules and orthorhombic S₈.", "Our list of phases has no other structure of this formula, so none was compared."], "structure": {"cell": {"a": 5.792, "c": 11.436}, "sites": [["La", "4c", 0, 0.5, 0], ["La", "4e", 0, 0, 0.2212], ["N", "2a", 0, 0, 0], ["S", "2b", 0, 0, 0.5], ["S", "4d", 0, 0.5, 0.25]], "relaxed_in": "r²SCAN", "before_relaxation": {"source": "a calculated one from the Open Quantum Materials Database", "space_group": "I4/mmm", "cell": {"a": 5.774, "c": 11.408}, "sites": [["La", "4c", 0, 0.5, 0], ["La", "4e", 0, 0, 0.2223], ["N", "2a", 0, 0, 0], ["S", "2b", 0, 0, 0.5], ["S", "4d", 0, 0.5, 0.25]]}}, "values": {"formation_energy_eV_per_atom": -2.137, "energy_above_hull_meV_per_atom": 79, "cohesive_energy_eV_per_atom": 5.81, "band_gap_eV": 0.0, "states_at_fermi_level_per_eV_per_atom": 0.45, "unenhanced_sommerfeld_coefficient_mJ_per_K2_per_mol_of_atoms": 1.05, "density_g_per_cm3": 5.76, "volume_Å3_per_atom": 23.97, "magnetic_order": "none", "dimensions_of_bonding": 3, "is_polar": false, "nearest_neighbours_Å": {"La–N": 2.53, "La–S": 2.86}, "neighbours": {"La1": "4 S (2 at 2.86 and 2 at 2.90 Å), 2 N at 2.90 Å and 4 La at 3.85 Å [LaS₄N₂ octahedron]", "La2": "1 N at 2.53 Å, 5 S (4 at 2.91 and 1 at 3.19 Å) and 4 La at 3.85 Å [LaNS₅ octahedron, angles 84 to 96°]", "N": "6 La (2 at 2.53 and 4 at 2.90 Å, the nearest two 180° apart)", "S1": "6 La (4 at 2.90 and 2 at 3.19 Å)", "S2": "6 La (2 at 2.86 and 4 at 2.91 Å)"}, "lowest_mixture_of_other_formulas": [{"formula": "LaS", "space_group": "Fm-3m", "share_of_atoms": 0.625, "formation_energy_eV_per_atom": -2.435, "structure_is_from": "the Materials Project"}, {"formula": "La3N2S", "space_group": "P-3m1", "share_of_atoms": 0.375, "formation_energy_eV_per_atom": -1.852, "structure_is_from": "OQMD"}], "energy_above_that_mixture_meV_per_atom": 79}, "notes_on_the_results": {"notes": ["Through its 2 N and 4 S, La1 shares edges with 12 La, and corners with 6 La (La–S/N–La 180°). Through its 1 N and 5 S, La2 shares edges with 12 La, and corners with 6 La (La–N/S–La 167 to 180°).", "No lower state came from starting with parallel spins."]}, "run_times": {"relaxation_and_ground_state": ["The learned potential PET-MAD, first guess at the structure, which DFT may not use (8 atoms): 12 s on 4 vCPUs (Intel Xeon).", "r²SCAN single point, 5 runs (8 atoms): from 9 s (200 k-points, light settings) to 15 s (200 k-points, spin-polarised, light settings) on 4 vCPUs (Intel Xeon), summing to 63 s.", "r²SCAN relaxation (8 atoms, 200 k-points, 4 steps): 16 s on 4 vCPUs (Intel Xeon).", "r²SCAN single point with band energies (8 atoms, 245 k-points, bands at 105 k-points): 22 s on 4 vCPUs (Intel Xeon).", "Together these used 7.5 vCPU-minutes."]}}